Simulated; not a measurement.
{"formula": "SmBO3", "space_group": "P-1", "property": "surface energy and band edges", "of": {"face": "(0 1 0)", "termination": "O, with O at 0.13 Å and Sm at 0.24 Å beneath it as cut"}, "method": {"name": "r²SCAN on a slab, with HSE06 for the band edges that are marked so", "program": "our DFT code", "known_error": "In our tests on ten faces, ionisation energies were on average 0.4 eV off in HSE06 and 0.8 in r²SCAN, and up to 1.1 and 1.7 too low (MgO), and seven faces' affinities 0.3 and 0.4 eV off on average, and up to 0.9 and 1.2; the surface energy is untested."}, "notes": ["The band edges are the crystal's own, and leave out the face's states in the gap.", "The cut breaks 15.6 Sm–O (2.44 to 2.60 Å) bonds per nm², for the two new faces together.", "The band edges leave out the 4f levels of Sm, which may really lie in the gap and set the ionisation energy or the affinity.", "The slab is bare and stoichiometric. A learned potential (PET-OMat) chose its cut and starting positions, from which r²SCAN relaxed it, with its middle held. A reconstruction may have been missed.", "The remaining notes are on the crystal's structure and ground state.", "A measured crystal that otherwise matches it is reported with a distortion to a lower symmetry, which the calculated one lacks.", "A real form can lie above another if it is made at high pressure or temperature. DFT can also misrank two forms, as r²SCAN puts rutile above anatase, and hcp Co above bcc.", "Sm is calculated as trivalent, with its 4f electrons held in the core, so their moment and levels are left out. Its PAW file is pslibrary's, regenerated with an added f projector that was set by agreement with VASP.", "Sm's empty 4f level may really lie below the conduction band, and narrow the gap.", "The gap in r²SCAN is usually too narrow, unless a real 4f level lies inside it."], "caution": "Some of these results are doubtful; see the notes after them.", "values": {"surface_energy_J_per_m2": 0.89, "ionisation_energy_eV": 6.17, "electron_affinity_eV": 0.36, "ionisation_energy_hse06_eV": 6.95, "electron_affinity_hse06_eV": -0.02, "gap_at_face_eV": 4.6, "filled_surface_states_above_valence_top_eV": 0.62, "empty_surface_states_below_conduction_bottom_eV": 0.58, "tensile_surface_stress_averaged_over_directions_N_per_m": 1.5, "outer_atoms_move_out_from_slab_middle_A": {"O": 0.04}}, "structure": {"cell": {"a": 6.234, "b": 6.487, "c": 6.492, "alpha": 93.09, "beta": 107.9, "gamma": 107.44}, "sites": [["Sm", "2i", 0.0589, 0.3455, 0.271], ["Sm", "2i", 0.4377, 0.2178, 0.8133], ["B", "2i", 0.0228, 0.7861, 0.2405], ["B", "2i", 0.4906, 0.2712, 0.2763], ["O", "2i", 0.0305, 0.0262, 0.7706], ["O", "2i", 0.0892, 0.3636, 0.6464], ["O", "2i", 0.1499, 0.7169, 0.1281], ["O", "2i", 0.3752, 0.3845, 0.1279], ["O", "2i", 0.3781, 0.8343, 0.7971], ["O", "2i", 0.4541, 0.2662, 0.4708]], "relaxed_in": "r²SCAN", "starting_structure": "a calculated one from the Materials Project", "slab": {"atoms": 60, "thickness_A": 18.3, "surface_cell": {"a": 6.23, "b": 6.49, "gamma": 72.1}}}, "ground_state": {"method": "r²SCAN", "program": "our DFT code", "energy_above_hull_meV_per_atom": 10, "magnetic_order_without_4f_moments": "none"}, "notes_on_the_results": {"notes": ["The lowest of the face's empty states lies only 0.94 eV under the vacuum level, and so may reach well outside the face.", "Another cut of this face gives 0.82 J/m².", "The remaining notes are on the crystal's structure and ground state.", "The crystal lies 10 meV per atom above another structure of this formula, one built by analogy with a form of GdBO₃, in space group C2/c."]}, "run_times": {"this_property": ["The learned potential PET-OMat, first guess at the structure, which DFT may not use (20 atoms): 14 s on 4 vCPUs (AMD EPYC).", "The learned potential PET-OMat, screening and relaxations of candidate slabs, 3 runs (at most 128 atoms): from 2.4 min (1 face) to 16 min (12 faces) on 16 vCPUs (AMD EPYC), summing to 21 min.", "Our DFT code, r²SCAN relaxation in a fixed cell, 8 runs (9 k-points, cell with vacuum): from 12 s (40 atoms, 5 steps) to 26 s (60 atoms, 6 steps) on 16 vCPUs (AMD EPYC), summing to 2.9 min.", "Our DFT code, r²SCAN single point, 10 runs: from 7 s (20 atoms, 80 k-points) to 36 s (60 atoms, 16 k-points, cell with vacuum) on 16 vCPUs (AMD EPYC), summing to 3.5 min.", "Our DFT code, r²SCAN single point, 6 runs: from 13 s to 21 s (both of those: 40 atoms, 4 k-points, cell with vacuum) on 4 vCPUs (AMD EPYC), summing to 92 s.", "Our DFT code, r²SCAN single point with band energies, 4 runs (60 atoms, 16 k-points, bands at 20 k-points, cell with vacuum): 40 to 48 s each on 16 vCPUs (AMD EPYC), summing to 2.8 min.", "Our DFT code, r²SCAN single point with band energies, 2 runs (20 atoms, bands at 1 k-point): 10 s (3×3×3 k-mesh) and 11 s (36 k-points) on 4 vCPUs (AMD EPYC).", "Our DFT code, HSE06 single point with band energies (20 atoms, 3×3×3 k-mesh, bands at 4 k-points): 90 s on 16 vCPUs (AMD EPYC).", "Our DFT code, HSE06 single point, 4 runs (40 atoms, 4 k-points, cell with vacuum): 2.6 to 5.0 min each on 16 vCPUs, summing to 15 min.", "Together these used 13 vCPU-hours.", "These runs were for 4 cuts of its faces together."]}}